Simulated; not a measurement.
{"formula": "BaLaAgSe2S", "space_group": "Cmcm", "property": "point defect", "of": {"defect": "F on S's site"}, "method": {"name": "r²SCAN+rVV10 supercell at one k-point, searched from several starting structures in PBEsol, corrected for its size, and set against HSE06's band edges", "program": "VASP 6.6.1, with our DFT code for the band edges and the permittivity, and pydefect 0.10.1 for the correction"}, "notes": ["Charges from +1 to −1 were calculated, in a supercell of 48 atoms whose images lie 9.6 Å apart. There, at one mean-value k-point, away from Γ, VASP relaxed 13 defect structures with PBEsol, and then, with r²SCAN+rVV10, the best at each charge that the defect held. A relaxation stops, often at its first step in the second functional, once it is predicted to gain under 4 meV more in the first or 8 meV in the second, and that gain is counted. One that runs out of steps may have up to 50 meV left. The size correction (after Kumagai and Oba) uses a static permittivity of 12.4 to 15.5 by axis.", "F₂ is taken as no richer than at 1000 K and 1 bar, and all else is at 0 K.", "Only the nearest neighbours are listed, so longer bonds may be left out.", "The remaining notes are on the crystal's structure and ground state.", "r²SCAN+rVV10 puts Cu's and Ag's filled d levels too high, so such a compound's gap is typically 0.6 to 1.1 eV too narrow, and can close."], "caution": "Some of these results are doubtful; see the notes after them.", "values": {"host_band_gap_eV": 2.31, "stable_charges": null, "transition_levels": [{"charges": "+1/0", "above_valence_band_eV": null, "below_conduction_band_eV": null}, {"charges": "0/-1", "above_valence_band_eV": null, "below_conduction_band_eV": null}], "formation_energy_with_fermi_level_at_valence_band_top_eV": {"+1": 0.71, "0": null, "-1": 4.55}, "formation_energy_with_fermi_level_in_mid_gap_eV": null, "growth_for_these_energies": {"favours_the_defect": "most", "chemical_potentials_from_elements_at_0_K_eV": {"F": -4.42, "S": -0.82}, "in_equilibrium_with": ["elemental Ag", "solid BaLaAgSe₃ (structure by analogy)", "solid BaSe from the Materials Project", "solid LaSF from the Materials Project"]}, "unpaired_electrons": {"+1": 0, "0": 1, "-1": 0}}, "structure": {"cell": {"a": 4.343, "b": 14.02, "c": 10.804}, "sites": [["Ag", "4c", 0, 0.4732, 0.25], ["Ba", "4c", 0, 0.7399, 0.25], ["La", "4a", 0, 0, 0], ["Se", "8f", 0, 0.3567, 0.0588], ["S", "4c", 0, 0.0755, 0.25]], "relaxed_in": "r²SCAN+rVV10", "starting_structure": "a calculated one from the Open Quantum Materials Database"}, "ground_state": {"method": "r²SCAN+rVV10", "program": "our DFT code", "energy_above_hull_meV_per_atom": 0, "magnetic_order": "none"}, "notes_on_the_results": {"notes": ["Aligned by the mean electrostatic potential, HSE06's valence-band top lies 0.33 eV below r²SCAN+rVV10's, and its conduction-band bottom 0.12 eV above r²SCAN+rVV10's, whose gap is 1.86 eV with the supercell's settings. Unless it is said below, a deep level stays put while those edges move, so its depth changes by that edge's shift.", "At a charge of +1, it has 1 La at 2.44 Å and 2 Ba at 2.79 to 2.89 Å, where S had 2 Ag at 2.60 Å, 2 La at 2.90 Å and 2 Ba at 3.17 Å (of which 2 Ag are now 3.25 to 3.28 Å away and 1 La is now 3.50 Å away), and lies 0.6 Å off the site. At a charge of −1, it has 1 La at 2.43 Å and 2 Ba at 2.60 Å, where S had 2 Ag at 2.60 Å, 2 La at 2.90 Å and 2 Ba at 3.17 Å (of which 2 Ag are now 3.20 to 3.23 Å away and 1 La is now 4.44 Å away), and lies 1.4 Å off the site, and 2 Ag atoms have moved 0.8 to 0.9 Å off their sites. At a charge of 0 the defect has the localised electron. 28% of its orbital is on one Ag, with 24% in all on two La and 16% in all on two Se nearby. The Ag's bond to S, of 2.46 Å, lengthens by 0.21 Å, and its 2 bonds to Se, of 2.55 Å, lengthen by 0.10 Å. The Ag moves 0.53 Å relative to those neighbours.", "The following capture's numbers are only for information, and aren't settled, since the energy of one of its two charges isn't. At a charge of 0 the defect can capture a hole from the valence-band top, which frees 1.84 eV. The atoms then move, by 5.9 amu^½ Å in mass-weighted distance, and give 0.68 eV to phonons, so the emission peaks at 1.15 eV. Of that relaxation, 0.14 eV is the correction for the cell's size, mostly for the ions' polarisation beyond it. The motion and its forces are only those within the cell. By the forces that set off that motion, the phonons' mean energy is 18 meV, and so the Huang–Rhys factor is 37. That makes the band 0.26 eV wide at half its height in the cold, and 0.45 eV at 300 K. The two states' parabolas cross 0.48 eV up, which is the classical barrier to capture without light. Any error in HSE06's gap passes into these energies.", "Much of the conduction-band bottom lies on La, whose 4f levels r²SCAN+rVV10 misplaces, so the defect's levels are less sure than usual.", "At a charge of 0 the electron is loosely trapped. In our tests such ones came out up to 1.1 eV deeper than in HSE06, so that charge's energy and levels aren't settled. That charge may be the lowest in mid-gap, so the energy there isn't settled.", "These numbers aren't settled, and are only for information. The charges that came out stable are +1, 0 and −1. With the Fermi level at the valence-band top, the formation energy came out at 2.55 eV at a charge of 0. A localised carrier's energy is from an orbital of the distorted cell without it, and moves with its band edge from r²SCAN to HSE06. Counted from the valence-band top, the runs put the level (+1/0) at 1.84 eV and the level (0/−1) at 2.00 eV. In mid-gap the formation energy came out at 1.87 eV."], "on_the_method": {"known_error": "Twenty donors' levels were 0.15 eV from measured ones on average, but the seven deeper than 0.1 eV were 0.4 off and the worst 1.4; formation energies were 0.5 eV off for Schottky and Frenkel pairs, nearly all in halides, and a like calculation of neutral oxygen vacancies was 0.8 eV off."}}, "run_times": {"this_property": ["Our DFT code, r²SCAN single point, 2 runs (12 atoms): 12 s (48 k-points) and 18 s (144 k-points) on 4 vCPUs (AMD EPYC).", "Our DFT code, r²SCAN single point with band energies (12 atoms, 48 k-points, bands at 52 k-points): 10 s on 16 vCPUs (AMD EPYC).", "Our DFT code, r²SCAN single point with band energies, 2 runs (12 atoms, 48 k-points): 13 s (bands at 16 k-points) and 14 s (bands at 8 k-points) on 4 vCPUs (AMD EPYC).", "Our DFT code, HSE06 single point with band energies (12 atoms, 48 k-points, bands at 2 k-points): 4.6 min on 16 vCPUs (Intel Xeon).", "Our DFT code, r²SCAN single point with band energies (12 atoms, 81 k-points, bands at 4 k-points): 21 s on 4 vCPUs (Intel Xeon).", "Our DFT code, r²SCAN DFPT Γ-point phonons, permittivity and Born charges with their ground state (12 atoms, 48 k-points, further k-points of its own for the field's response): 55 s on 16 vCPUs (AMD EPYC).", "pydefect, finite-size charge corrections, 15 runs: 2 to 4 s each on 4 vCPUs (AMD EPYC), summing to 38 s.", "Its runs, timed or not, include those on the perfect crystal, and any on an element, but not those behind its hull of competing phases."]}}